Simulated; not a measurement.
{"formula": "LaMgRu", "space_group": "Cmce", "property": "Mössbauer parameters", "of": {"nucleus": "99Ru"}, "method": {"name": "r²SCAN", "program": "dft", "known_error": "In our tests its isomer shifts missed 11 measured ones by 0.06 mm/s on average, of a range of 1.9."}, "notes": ["The parameters are for atoms at rest. Velocities are for the γ ray of 89.4 keV. The coupling is eQVzz, for the excited level's tabulated quadrupole moment Q of +231 mb (Stone, IAEA, INDC(NDS)-0833, 2021).", "The isomer shift is against Ru metal, from the density at the nucleus by a straight line that is fitted to the measured shifts of 11 sites. Four of those are complex ions, which we calculated in salts of our own choice. We haven't compared this nucleus's calculated couplings with measured ones."], "structure": {"cell": {"a": 6.653, "b": 11.827, "c": 7.346}, "sites": [["La", "8f", 0, 0.207, 0.0959], ["Mg", "8e", 0.25, 0.4739, 0.25], ["Ru", "8f", 0, 0.1095, 0.4822]], "relaxed_in": "r²SCAN", "starting_structure": "a calculated one from the Open Quantum Materials Database"}, "values": {"sites": {"Ru": {"isomer_shift_mm_per_s": -0.37, "quadrupole_coupling_mm_per_s": 1.18, "Vzz_1e21_V_per_m2": 15.2, "asymmetry": 0.34, "Vzz_axis": "towards a neighbouring La"}}}, "ground_state": {"method": "r²SCAN", "program": "dft", "energy_above_hull_meV_per_atom": 0, "magnetic_order": "none"}, "notes_on_the_results": {"notes": ["By Löwdin's projections, Ru's d orbitals hold 7.71 electrons, and dxy + dx²−y² − (dxz + dyz)/2 − dz² is +0.31, with z along the axis of Vzz. These counts move charge from anions to cations, so they compare only between sites with like neighbours, and to about 0.03 electron. A positive imbalance makes Vzz more positive, but uneven p orbitals, which aren't counted, often outweigh it."]}, "run_times": {"this_property": ["r²SCAN single point with electric field gradients, 2 runs (12 atoms): 10 s (300 k-points) and 23 s (720 k-points) on 16 vCPUs (AMD EPYC).", "r²SCAN single point (12 atoms, 300 k-points): 16 s on 16 vCPUs (AMD EPYC).", "Together these used 13 vCPU-minutes."]}}